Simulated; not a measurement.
{"formula": "Cu2CdSiS4", "space_group": "I-42m", "property": "second-order optical susceptibility", "method": {"name": "r²SCAN perturbation theory to third order, for the electrons at low frequency with the ions held", "program": "The DFT code, with our own scripts for the figures over directions", "known_error": "In our tests on CdTe, ZnGeP₂, GaAs and ZnO, whose gaps in r²SCAN are under 1.5 eV, the largest entries were 1.2, 1.2, 1.35 and 3.2 times those measured with infrared light (ZnO's by Zu et al., arXiv:2304.14532), and a smaller entry was far rougher."}, "notes": ["The response has local fields but no excitons, and keeps r²SCAN's own gap, which is about 1.4 eV on its k-mesh, though a mesh can miss the band edges.", "d is half of χ⁽²⁾, in Voigt's notation with x, y and z along a, b and c. Symmetry, and Kleinman's at low frequency, gives the entries that aren't listed, and all change sign in the inverted crystal.", "A powder's d is Kurtz and Perry's root mean square over orientations, which ignores phase matching. The largest d is a size, without its sign.", "Copper's filled 3d levels lie too high in r²SCAN, which often makes the gap far too narrow, so the electrons' response may be several times too large.", "The remaining notes are on the crystal's structure and ground state.", "r²SCAN puts Cu's and Ag's filled d levels too high, so such a compound's gap is typically 0.6 to 1.1 eV too narrow, and can close."], "values": {"powder_d_pm_per_V": 3.6, "largest_d_with_pump_and_harmonic_polarised_alike_pm_per_V": 4.92, "light_polarised_for_that_d": "at θ = 55° from z and φ = 45° from x", "d_pm_per_V": {"d14": -4.26}, "refractive_indices_for_light_polarised": {"across c": 2.61, "along c": 2.606}, "miller_ratio_pm_per_V": 0.018}, "structure": {"cell": {"a": 5.457, "c": 10.252}, "sites": [["Cu", "4d", 0, 0.5, 0.25], ["Cd", "2a", 0, 0, 0], ["Si", "2b", 0, 0, 0.5], ["S", "8i", 0.2186, 0.2186, 0.3705]], "relaxed_in": "r²SCAN", "starting_structure": "a calculated one from the Alexandria database"}, "ground_state": {"method": "r²SCAN", "program": "dft", "energy_above_hull_meV_per_atom": 0, "magnetic_order": "none"}, "notes_on_the_results": {"notes": ["Miller's ratio is the powder's d over the cube of the mean linear susceptibility. The run bounds its own numerical error at 0.01 pm/V in an entry of d."]}, "run_times": {"this_property": ["r²SCAN DFPT Raman tensors and χ⁽²⁾ with their ground state (8 atoms, 5×5×5 k-mesh, 8×8×8 k-mesh for the density and further k-points of its own for the field's response): 4.2 min on 16 vCPUs (AMD EPYC)."]}}